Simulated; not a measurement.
{"formula": "Mg4NiSb", "space_group": "Immm", "property": "Mössbauer parameters", "of": {"nucleus": "121Sb"}, "method": {"name": "r²SCAN", "program": "dft", "known_error": "In our tests its isomer shifts missed 16 measured ones by 0.5 mm/s on average, and its quadrupole couplings missed 83 measured ones of various elements, three of them Sb's, by 10% in the median."}, "notes": ["The parameters are for atoms at rest. Velocities are for the γ ray of 37.13 keV. The coupling is eQVzz, for the ground level's tabulated quadrupole moment Q of −543 mb (Stone, IAEA, INDC(NDS)-0833, 2021).", "The isomer shift is against InSb, from the density at the nucleus by a straight line that is fitted to the measured shifts of 16 sites. In our tests that line put InSb itself at +0.47 mm/s, and not at zero. How well it ranks similar crystals hasn't been tested.", "Spin–orbit coupling is left out, which can move the gradients at and beside Sb. In our tests it moved some heavy elements' by next to nothing, and Bi's in Bi₂Se₃ by over half."], "values": {"sites": {"Sb": {"isomer_shift_mm_per_s": -0.52, "quadrupole_coupling_mm_per_s": -5.58, "Vzz_1e21_V_per_m2": 12.7, "asymmetry": 0.51, "Vzz_axis": "along a"}}}, "structure": {"cell": {"a": 5.231, "b": 7.006, "c": 13.614}, "sites": [["Mg", "4g", 0, 0.2856, 0], ["Mg", "4i", 0, 0, 0.1637], ["Mg", "8l", 0, 0.2619, 0.3745], ["Ni", "4e", 0.2825, 0, 0], ["Sb", "4j", 0.5, 0, 0.3155]], "relaxed_in": "r²SCAN", "starting_structure": "a calculated one from the Alexandria database"}, "ground_state": {"method": "r²SCAN", "program": "dft", "energy_above_hull_meV_per_atom": 90, "magnetic_order": "none"}, "notes_on_the_results": {"notes": ["By Löwdin's projections, Sb's valence shell holds 1.88 s and 4.74 p electrons, of which the p orbital along the axis of Vzz holds 1.53 electrons, and the two across it 1.60 each on average. These counts move charge from anions to cations, so they compare only between sites with like neighbours, and to about 0.03 electron. In our tests an imbalance of under 0.2 electron followed the gradient poorly. In a few test crystals an s electron was worth about −19 mm/s of shift, and a p electron +1."]}, "run_times": {"this_property": ["r²SCAN single point with electric field gradients, 2 runs (12 atoms): 11 s (360 k-points) and 18 s (768 k-points) on 16 vCPUs (AMD EPYC).", "r²SCAN single point (12 atoms, 360 k-points): 16 s on 16 vCPUs (AMD EPYC).", "Together these used 12 vCPU-minutes."]}}